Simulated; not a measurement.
{"formula": "C14H13N5O2S", "space_group": "P-1", "property": "spin–orbit splittings at the band edges", "method": {"name": "r²SCAN with spin–orbit coupling", "program": "dft", "known_error": "In our tests on 11 semiconductors with no atom heavier than tellurium, r²SCAN's split-off energies were typically 5% under the measured ones (in Carrier and Wei, arXiv:cond-mat/0403409), while its gaps are usually too narrow, and its spin splittings have had only one test against measurement (Sakano et al., arXiv:1205.3005)."}, "notes": ["The bands, and so the gap, were made self-consistent with spin–orbit coupling, with no atom moved.", "The crystal has an inversion, which with time reversal keeps every level twofold, so no band's spins are split.", "Coordinates of k are in the reciprocal axes of the conventional cell."], "caution": "The crystal's structure or ground state is in some doubt; see the notes after the results.", "structure": {"cell": {"a": 7.653, "b": 8.767, "c": 11.33, "alpha": 68.47, "beta": 85.52, "gamma": 73.81}, "sites": [["C", "2i", 0.0077, 0.2596, 0.351], ["C", "2i", 0.0427, 0.7934, 0.8332], ["C", "2i", 0.0821, 0.0476, 0.2097], ["C", "2i", 0.0819, 0.6868, 0.7638], ["C", "2i", 0.138, 0.1011, 0.3963], ["C", "2i", 0.1738, 0.9952, 0.3248], ["C", "2i", 0.2265, 0.0577, 0.5197], ["C", "2i", 0.253, 0.1322, 0.6907], ["C", "2i", 0.2706, 0.214, 0.9044], ["C", "2i", 0.3599, 0.5068, 0.3746], ["C", "2i", 0.421, 0.874, 0.7011], ["C", "2i", 0.4628, 0.2884, 0.2623], ["C", "2i", 0.4663, 0.3426, 0.364], ["C", "2i", 0.4653, 0.2221, 0.9074], ["H", "2i", 0.0217, 0.6606, 0.5925], ["H", "2i", 0.1063, 0.9666, 0.1542], ["H", "2i", 0.1847, 0.5667, 0.7989], ["H", "2i", 0.1827, 0.2935, 0.9525], ["H", "2i", 0.2674, 0.5816, 0.2927], ["H", "2i", 0.2725, 0.8726, 0.3599], ["H", "2i", 0.2802, 0.4841, 0.4607], ["H", "2i", 0.2567, 0.085, 0.9496], ["H", "2i", 0.3839, 0.3574, 0.1749], ["H", "2i", 0.45, 0.5811, 0.3806], ["H", "2i", 0.4754, 0.3531, 0.8674], ["H", "2i", 0.4471, 0.8506, 0.1453], ["H", "2i", 0.484, 0.8324, -0.0057], ["O", "2i", 0.1277, 0.8371, 0.0065], ["O", "2i", 0.2207, 0.5824, 1.0014], ["N", "2i", 0.1378, 0.7339, 0.9555], ["N", "2i", 0.1794, 0.17, 0.5755], ["N", "2i", 0.3519, 0.9073, 0.5795], ["N", "2i", 0.371, 0.9895, 0.7573], ["N", "2i", 0.4216, 0.7743, 0.5401], ["S", "2i", 0.1657, 0.2976, 0.7473]], "relaxed_in": "r²SCAN+rVV10", "starting_structure": "a measured one from the Crystallography Open Database"}, "values": {"r²SCAN_gap_without_the_coupling_eV": 1.56, "r²SCAN_gap_with_the_coupling_eV": 1.56, "valence_top_at": "near k = (0.42, 0.5, 0.33)", "conduction_bottom_at": "near k = (−0.38, 0.17, 0.25)", "valence_spin_splitting_meV": 0, "valence_spin_splitting_coefficient_α_eV_Å": 0, "conduction_spin_splitting_meV": 0, "conduction_spin_splitting_coefficient_α_eV_Å": 0}, "ground_state": {"method": "r²SCAN+rVV10", "program": "dft", "energy_above_hull_meV_per_atom": 316, "magnetic_order": "none"}, "notes_on_the_results": {"notes": ["Without the coupling, neither edge is a threefold level that lies clear of the other bands, so no split-off energy is given.", "The remaining notes are on the crystal's structure and ground state.", "In our tests on crystals of molecules, so narrow a gap in r²SCAN+rVV10 was typically 25 to 40% narrower than HSE06's, which may itself be too narrow."]}, "run_times": {"this_property": ["r²SCAN single point, 2 runs (70 atoms): 7 s (18 k-points) and 40 s (60 k-points) on 16 vCPUs.", "r²SCAN single point with band energies, 2 runs (70 atoms, 18 k-points): 37 s (bands at 53 k-points) and 47 s (bands at 95 k-points) on 16 vCPUs (Intel Xeon).", "r²SCAN+SOC single point with band energies (70 atoms, 18 k-points, with a search for the band edges over many further k-points): 42 s on 16 vCPUs (Intel Xeon).", "Together these used 46 vCPU-minutes."]}}